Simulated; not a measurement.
{"formula": "YTaO4", "space_group": "C2/c", "property": "surface energy and band edges", "of": {"face": "(1 1 0)", "termination": "YO, with O at 0.45 Å beneath it as cut"}, "method": {"name": "r²SCAN on a slab, with HSE06 for the band edges that are marked so", "program": "dft", "known_error": "In our tests on ten faces, ionisation energies were on average 0.4 eV off in HSE06 and 0.8 in r²SCAN, and up to 1.1 and 1.7 too low (MgO), and seven faces' affinities 0.3 and 0.4 eV off on average, and up to 0.9 and 1.2; the surface energy is untested."}, "notes": ["The band edges are the crystal's own, and leave out the face's states in the gap.", "The cut breaks 19.5 Y–O (2.29 to 2.45 Å) bonds per nm², for the two new faces together.", "The slab is bare and stoichiometric. A learned potential (PET-OMat) chose its cut and starting positions, from which r²SCAN relaxed it, with its middle held. A reconstruction may have been missed.", "The values leave out spin–orbit coupling.", "The remaining notes are on the crystal's structure and ground state.", "In a wide-gap oxide of Ti, V, Nb, Ta, Mo or W, the gap in r²SCAN is typically 0 to 15% below the measured edge of absorption, by our tests."], "structure": {"cell": {"a": 6.99, "b": 10.966, "c": 5.06, "beta": 130.65}, "sites": [["Y", "4e", 0, 0.1314, 0.25], ["Ta", "4e", 0, 0.6018, 0.25], ["O", "8f", 0.1575, 0.2903, 0.6607], ["O", "8f", 0.2426, 0.4686, 0.2118]], "relaxed_in": "r²SCAN", "starting_structure": "a calculated one from the Materials Project", "slab": {"atoms": 60, "thickness_A": 23.9, "surface_cell": {"a": 5.06, "b": 6.5, "gamma": 69.5}}}, "values": {"surface_energy_J_per_m2": 1.24, "ionisation_energy_eV": 5.61, "electron_affinity_eV": 0.96, "ionisation_energy_hse06_eV": 6.3, "electron_affinity_hse06_eV": 0.56, "gap_at_face_eV": 4.55, "filled_surface_states_above_valence_top_eV": 0.1, "tensile_surface_stress_averaged_over_directions_N_per_m": 1.5, "outer_atoms_move_out_from_slab_middle_A": {"O": 0.16, "Y": -0.3}}, "ground_state": {"method": "r²SCAN", "program": "dft", "energy_above_hull_meV_per_atom": 0, "magnetic_order": "none"}, "run_times": {"this_property": ["The learned potential PET-OMat, first guess at the structure, which DFT may not use (12 atoms): 9 s on 4 vCPUs (Intel Xeon).", "The learned potential PET-OMat, screening and relaxations of candidate slabs, 3 runs (at most 128 atoms): from 74 s (1 face) to 5.7 min (14 faces) on 16 vCPUs (AMD EPYC), summing to 8.2 min.", "r²SCAN relaxation in a fixed cell, 6 runs (cell with vacuum): from 14 s (24 atoms, 16 k-points, 6 steps) to 35 s (60 atoms, 12 k-points, 7 steps) on 16 vCPUs (AMD EPYC), summing to 2.1 min.", "r²SCAN single point, 8 runs: from 6 s (12 atoms, 96 k-points) to 29 s (36 atoms, 16 k-points, cell with vacuum) on 4 vCPUs, summing to 2.0 min.", "r²SCAN single point, 4 runs (16 k-points, cell with vacuum): from 11 s (36 atoms) to 20 s (60 atoms) on 16 vCPUs (AMD EPYC), summing to 65 s.", "r²SCAN single point with band energies, 3 runs (16 k-points, cell with vacuum): from 21 s (36 atoms, bands at 38 k-points) to 53 s (60 atoms, bands at 29 k-points) on 16 vCPUs (AMD EPYC), summing to 2.1 min.", "r²SCAN single point with band energies, 2 runs (12 atoms, 45 k-points, bands at 1 k-point): 6 to 7 s each on 4 vCPUs (AMD EPYC).", "HSE06 single point with band energies (12 atoms, 45 k-points, bands at 4 k-points): 8 s on 16 vCPUs (AMD EPYC 9R45).", "HSE06 single point, 3 runs (cell with vacuum): from 82 s (24 atoms, 9 k-points) to 6.1 min (36 atoms, 6 k-points) on 16 vCPUs (AMD EPYC), summing to 13 min.", "Together these used 7.3 vCPU-hours.", "These runs were for 3 cuts of its faces together."]}}